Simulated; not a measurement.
{"formula": "As2O2Cl6", "space_group": "P2_1/c", "property": "lattice thermal conductivity", "of": {"temperature_K": 300}, "method": {"name": "the phonons' Boltzmann equation with three-phonon, four-phonon and isotope scattering, and wave-like tunnelling between branches, on forces from r²SCAN+rVV10", "program": "The DFT code, phono3py 4.13 and FourPhonon 1.3, with our own scripts for the force constants", "known_error": "In our tests near 300 K, some in PBEsol, crystals that were too anharmonic for this method or had imaginary modes came out at 0.3 to 4 times the measured value."}, "notes": ["The crystal is taken as perfectly ordered, and any mixing of its elements on one kind of site, as in a solid solution, would usually lower the conductivity, and greatly if their masses differ widely.", "An element's sites are numbered in the order in which the structure lists them.", "Wavevectors q are in the reciprocal axes of the conventional cell.", "The remaining notes are on the crystal's structure and ground state.", "In a crystal of molecules, the gap in r²SCAN+rVV10 was typically 35 to 45% narrower than by G₀W₀ in our tests."], "caution": "Some of these results are doubtful; see the notes after them.", "values": {"conductivity_W_per_m_K": null}, "structure": {"cell": {"a": 8.041, "b": 6.065, "c": 10.181, "beta": 112.21}, "sites": [["As", "4e", 0.1602, 0.0597, 0.4884], ["O", "4e", 0.0211, 0.6925, 0.9938], ["Cl", "4e", 0.1552, 0.5407, 0.7866], ["Cl", "4e", 0.2963, 0.1242, 0.9901], ["Cl", "4e", 0.3819, 0.5724, 0.1625]], "relaxed_in": "r²SCAN+rVV10", "starting_structure": "a calculated one from the Materials Project"}, "ground_state": {"method": "r²SCAN+rVV10", "program": "dft", "energy_above_hull_meV_per_atom": 0, "magnetic_order": "none"}, "notes_on_the_results": {"notes": ["The conductivity isn't settled, since at 300 K the calculated widths of its phonons are on average 8.8% of their frequencies, and we trust this perturbation theory only up to 8%. Without four-phonon scattering, whose calculated rates are unsure once they are so high, the mean width would be 3.3%. The fitted force constants give no imaginary phonon.", "Much of the heat would pass by tunnelling between modes, which this method overestimates in a crystal of weakly bound layers, chains or molecules. The solution itself came to 0.30 W/(m K), as a mean over directions. That and the figures below may be far off, and count as no values. In our tests, crystals that were too anharmonic mostly came out at 0.4 to 0.9 times their measured conductivities, but CuI at 4 times. The force constants were fitted to the forces in 70 randomly displaced supercells, with Born charges found by perturbation theory with r²SCAN.", "By direction, the solution came to 0.33 W/(m K) along a, 0.27 along b and 0.30 along c. The lowest isn't settled, since much of it is tunnelling between modes, which this method overestimates across weakly bound layers or chains. The middle principal value, 0.29, may be too high, since 50% of it is tunnelling between modes, which this method overestimates across weakly bound chains or molecules.", "The heat capacity is 1.53 MJ/(m³ K). In displacements as large as classical thermal motion's, the cubic forces are 14% of the harmonic ones. The strongest bonds set that figure, which says little of a loosely held atom. Over all the modes, most of which carry little heat, the phonons' widths are on average 8.8% of their frequencies, and would be 3.3% without four-phonon scattering. Four-phonon collisions make 39% of the scattering of those that carry the heat.", "Half of the heat is carried by phonons below 25 cm⁻¹, and nine tenths below 354, in a spectrum that reaches 783 and whose widest gap runs from 572 to 741. Half is carried by free paths of over 3.2 nm, in modes that hold 0.94% of the heat capacity. Half is carried by phonons that are faster than 1.4 km/s, and half by those that live longer than 2.3 ps. These medians follow whichever modes still carry the heat, so more scattering can raise them.", "By frequency, in steps of 50 cm⁻¹ from zero, the shares of the heat are 75, 8, 2, 1, 1, 0, 1, 3 and 4%, with 4% above 450. By branch, counted from the lowest at each wavevector, the first 6 carry 21, 23, 21, 4, 3 and 1%, and the other 54 together 27%.", "These are the 8 modes with the largest shares of the heat on this mesh of 315 wavevectors, each with its number of equivalent wavevectors, its frequency, speed and lifetime, and their joint share: branch 3 at q = (1/7, 0, 0), ×2, 20 cm⁻¹, 2.9 km/s, 6.7 ps, 3.7%; branch 3 at q = (0, 0, 1/5), ×2, 19 cm⁻¹, 2.6 km/s, 5.8 ps, 3.0%; branch 3 at q = (0, 1/9, 0), ×2, 14 cm⁻¹, 2.3 km/s, 7.9 ps, 2.7%; branch 3 at q = (0, 1/9, 1/5), ×4, 25 cm⁻¹, 2.2 km/s, 3.3 ps, 1.9%; branch 2 at q = (1/7, 0, 0), ×2, 11 cm⁻¹, 1.7 km/s, 10 ps, 1.9%; branch 1 at q = (1/7, 1/9, 0), ×4, 14 cm⁻¹, 1.6 km/s, 6.0 ps, 1.8%; branch 3 at q = (1/7, 1/9, 0), ×4, 22 cm⁻¹, 2.2 km/s, 3.0 ps, 1.8%; branch 3 at q = (1/7, 1/9, −1/5), ×4, 25 cm⁻¹, 2.3 km/s, 2.6 ps, 1.7%. The modes nearest Γ also stand for the longer waves that the mesh misses, so their shares, and those of the lowest frequencies, depend on the mesh. The four-phonon rates are sampled at random, so the lifetime and share of a mode that is scattered mostly that way can be far off.", "It would be 63% higher without four-phonon scattering, 1% higher with one isotope of each element, and the same by relaxation times, which treat every collision as resisting the flow. Tunnelling between modes gives 50% of it, or 0.15 W/(m K), which is left out of the shares of the heat above. Our own correction for the longest sound waves, which phono3py's mesh samples poorly, gives 7% of the conductivity. In grains of 100 nm, whose walls scatter every phonon, it is 0.29 W/(m K), or 97% as much. That includes 0.15 W/(m K) of tunnelling, which was calculated again with the walls' scattering added to the modes' widths. Of the heat in those grains, tunnelling aside, half is carried below 27 cm⁻¹ and nine tenths below 359, and the lowest three branches carry 63%. Tunnelling isn't calculated again for the mean values without four-phonon scattering and with one isotope of each element, but is held at 0.15 W/(m K).", "By the fitted force constants, the lowest optical mode at Γ is 31 cm⁻¹, with 86% of its kinetic energy on Cl (39% on Cl1 and 35% on Cl3) and 13% on As; and the lowest mode of the waves that double the cell, at q = (1/2, 0, 0), is 22 cm⁻¹, moving the atoms mostly along c, with 56% of its kinetic energy on Cl (24% on Cl3 and 19% on Cl1) and 37% on As. Under 40 cm⁻¹ the fit can be off by tens of cm⁻¹, and can hide a weak instability. A mode can be low because its atoms are heavy, so these shares needn't show which atom is held most loosely.", "At 300 K its phonons are strongly damped. Heat then also shifts their frequencies, which is left out, and can change the value by a third or more.", "A separate calculation of its harmonic spectrum, by frozen waves, found no imaginary mode at its own wavevectors.", "The remaining notes are on the crystal's structure and ground state.", "Learned potentials relaxed some other structures of this formula and put them higher, and DFT didn't calculate them, so one may still be lower."]}, "run_times": {"this_property": ["Drawing of randomly displaced supercells: 3 s on 4 vCPUs (AMD EPYC).", "r²SCAN+rVV10 single point, 74 runs: from 7 s (60 atoms, 2 k-points) to 38 s (100 atoms, 4 k-points) on 16 vCPUs, summing to 21 min.", "r²SCAN DFPT permittivity and Born charges with their ground state (20 atoms, 24 k-points, further k-points of its own for the field's response): 18 s on 16 vCPUs (Intel Xeon).", "phono3py and FourPhonon, phonon Boltzmann transport with three-phonon scattering and randomly sampled four-phonon processes, after a fit of force constants to given forces (20 atoms, 315 three-phonon q-points): 5.4 min on 16 vCPUs (AMD EPYC).", "Together these used 7.1 vCPU-hours."]}}